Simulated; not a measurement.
{"formula": "Ta4V2Au3C3", "space_group": "C2/c", "property": "relaxed structure and formation energy", "method": {"name": "r²SCAN", "program": "our DFT code", "known_error": "On alloys and other crystals with few anions or none in our tests, it missed measured formation enthalpies by 0.05 eV per atom and volumes by 1.5% on average. Its competing phases and elements may have used any of our builds. Put on one zero, their energies agreed within 0.13 meV per atom in nine of ten, but about one magnetic run in fifty ended in another state."}, "notes": ["A learned potential took the relaxation's first steps, and DFT finished it. No distortion of lower symmetry was looked for, except any that an order of spins or orbitals brings, so the crystal may be unstable against one.", "The values with spin–orbit coupling rest on a further run, with no atom moved. All the others leave it out. In our tests on six compounds, our DFT code and VASP differed by 0.01 eV per atom on average in the coupling's effect on the formation energy.", "The hull is built from a list of measured and predicted phases of these elements, in the same method. Most of those were relaxed by a learned potential and then loosely by DFT, which in a few left the potential's cell as it was.", "In our tests the cohesive energies of 22 transition metals missed by 0.4 eV per atom on average, and a compound carries its elements' errors in proportion.", "The states at the Fermi level are averaged over about 0.1 eV.", "A label such as Ta1 counts that element's sites, in the structure's order.", "The formation energy is relative to bcc Ta, bcc V, fcc Au and graphite.", "Our list of phases has no other structure of this formula, so none was compared."], "structure": {"cell": {"a": 9.256, "b": 5.346, "c": 13.903, "beta": 102.78}, "sites": [["Ta", "8f", 0.1128, 0.0825, 0.0891], ["Ta", "8f", 0.2202, 0.0835, 0.411], ["V", "8f", 0.0586, 0.4163, 0.9241], ["Au", "4e", 0, 0.8941, 0.25], ["Au", "8f", 0.1557, 0.4275, 0.2498], ["C", "4c", 0.25, 0.25, 0], ["C", "8f", 0.0824, 0.2528, 0.5]], "relaxed_in": "r²SCAN", "before_relaxation": {"source": "a calculated one from the Open Quantum Materials Database", "space_group": "C2/c", "cell": {"a": 9.28, "b": 5.357, "c": 14.067, "beta": 102.73}, "sites": [["Ta", "8f", 0.1128, 0.0832, 0.0882], ["Ta", "8f", 0.2206, 0.0836, 0.4119], ["V", "8f", 0.0581, 0.4164, 0.9241], ["Au", "4e", 0, 0.8976, 0.25], ["Au", "8f", 0.1566, 0.4277, 0.2498], ["C", "4c", 0.25, 0.25, 0], ["C", "8f", 0.0824, 0.2526, 0.5]]}}, "values": {"formation_energy_eV_per_atom": -0.468, "energy_above_hull_meV_per_atom": 38, "cohesive_energy_eV_per_atom": 6.66, "band_gap_eV": 0.0, "states_at_fermi_level_per_eV_per_atom": 0.59, "unenhanced_sommerfeld_coefficient_mJ_per_K2_per_mol_of_atoms": 1.38, "density_g_per_cm3": 14.38, "volume_Å3_per_atom": 13.98, "magnetic_order": "none", "formation_energy_with_spin_orbit_eV_per_atom": -0.482, "band_gap_with_spin_orbit_eV": 0.0, "states_at_fermi_level_with_spin_orbit_per_eV_per_atom": 0.6, "dimensions_of_bonding": 3, "is_polar": false, "nearest_neighbours_Å": {"V–C": 2.05, "Ta–C": 2.15, "Ta–Au": 2.85}, "neighbours": {"Ta1 and Ta2": "3 C at 2.15 to 2.16 Å, 3 Au at 2.85 to 2.86 Å, 4 V at 2.86 to 3.10 Å and 5 Ta at 3.00 to 3.09 Å", "V": "3 C at 2.05 Å, 1 V at 2.73 Å, 8 Ta (2 at 2.86, 4 at 3.09 and 2 at 3.10 Å) and 3 Au (1 at 2.88 and 2 at 2.89 Å)", "Au1 and Au2": "4 Ta at 2.85 to 2.86 Å, 6 Au at 2.88 to 3.20 Å and 2 V at 2.88 to 2.89 Å [anticuboctahedron]", "C1": "2 V at 2.05 Å and 4 Ta at 2.15 Å [CV₂Ta₄ octahedron, angles 86 to 94°]", "C2": "2 V at 2.05 Å and 4 Ta (2 at 2.15 and 2 at 2.16 Å) [CV₂Ta₄ octahedron, angles 84 to 95°]"}, "lowest_mixture_of_other_formulas": [{"formula": "Ta2C", "space_group": "P-3m1", "share_of_atoms": 0.417, "formation_energy_eV_per_atom": -0.698, "structure_is_from": "the Materials Project"}, {"formula": "VAu3", "space_group": "P4/mmm", "share_of_atoms": 0.333, "formation_energy_eV_per_atom": -0.134, "structure_is_from": "Alexandria"}, {"formula": "V6C5", "space_group": "P3_112", "share_of_atoms": 0.153, "formation_energy_eV_per_atom": -0.662, "structure_is_from": "the Materials Project"}, {"formula": "Ta4C3", "space_group": "R-3m", "share_of_atoms": 0.097, "formation_energy_eV_per_atom": -0.715, "structure_is_from": "our own calculations"}], "energy_above_that_mixture_meV_per_atom": 38}, "notes_on_the_results": {"notes": ["Through its 3 C, each Ta shares edges with 2 Ta and 1 V, and corners with 5 Ta (Ta–C–Ta 91 to 180°) and 4 V. Through its 3 C, V shares edges with 2 Ta and 1 V, and corners with 8 Ta and 1 V (V–C–V 180°). That count leaves out Au.", "No lower state came from starting with parallel or opposed spins."]}, "run_times": {"relaxation_and_ground_state": ["The learned potential PET-OMat, first guess at the structure, which DFT may not use (24 atoms): 9 s on 4 vCPUs (AMD EPYC).", "Our DFT code, r²SCAN single point, 13 runs: from 7 s (24 atoms, 96 k-points, light settings) to 99 s (48 atoms, 60 k-points, spin-polarised, light settings) on 16 vCPUs, summing to 8.0 min.", "Our DFT code, r²SCAN relaxation (24 atoms, 120 k-points, 5 steps): 54 s on 16 vCPUs (Intel Xeon).", "Our DFT code, r²SCAN single point with band energies (24 atoms, 144 k-points, bands at 164 k-points): 52 s on 16 vCPUs (Intel Xeon).", "Our DFT code, r²SCAN single point with density of states (24 atoms, 64 k-points, 512-point k-mesh for the density of states): 23 s on 16 vCPUs (AMD EPYC).", "Our DFT code, r²SCAN+SOC single point with density of states (24 atoms, 64 k-points, 512-point k-mesh for the density of states): 3.3 min on 16 vCPUs (Intel Xeon).", "Together these used 3.6 vCPU-hours."]}}